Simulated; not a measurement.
{"formula": "Mg2Au3Zn", "space_group": "P4/mmm", "property": "optical response and colour of a metal", "method": {"name": "r²SCAN", "program": "dft", "known_error": "In our tests on 21 metals, its reflectance near 633 nm missed the measured one by 4 percentage points in the median, but by 19 to 28 in copper, TiN and AuAl₂, and in an earlier test by 38 in VN."}, "notes": ["The spectrum is that of independent particles, without local fields or spin–orbit coupling. The free electrons' damping isn't calculated, but taken as 0.1 eV. The transitions between bands are smeared by 0.1 eV, and their lifetimes, which would smooth peaks and dips, are left out.", "A reflectance is a flat surface's at normal incidence, and the colour is that of its mirror reflection in daylight. They and ε are means over polarisations. The film is free-standing and has that mean ε, and the sunlight is AM1.5G. The sphere is far smaller than the wavelength, and a value for a range is a mean over photon energy.", "r²SCAN puts the filled d bands of Au too high, so any transitions from them begin too low, in a true metal by some tenths of an eV.", "The lowest plasmon is taken as the first energy at which ε₁ rises through zero with an ε₂ under 2, or under 5 if that zero is sharp."], "values": {"unscreened_plasma_energy_of_free_electrons_eV": 8.16, "least_unscreened_plasma_energy_over_polarisations_eV": 7.2, "polarisation_of_plasmon_and_onset": "across c", "lowest_plasmon_eV": null, "interband_onset_eV": null, "reflectance_percent": {"450 nm": 85, "550 nm": 86, "633 nm": 83, "650 nm": 81}, "permittivity_at_633_nm": {"ε1": -31, "ε2": 22}, "interband_ε2": {"0.5 eV": 64, "0.75 eV": 43, "1 eV": 25, "1.25 eV": 24, "1.5 eV": 26, "2 eV": 19, "3 eV": 3.4, "5 eV": 3.0}, "plasmonic_quality_−ε1/ε2_at_633_nm": 1.4, "colour_CIELAB": {"L*": 94, "a*": -1, "b*": 0, "C*": 1}, "sunlight_absorbed_by_an_opaque_piece_percent": 16, "daylight_through_a_10_nm_film_percent": 20, "width_of_hyperbolic_range_eV": 0.0, "absorption_of_a_small_sphere_in_water_um2_per_um3": {"400 to 700 nm": 8.0, "700 to 1350 nm": 2.5}, "mean_interband_ε2_from_800_to_2500_nm": 35}, "structure": {"cell": {"a": 3.234, "c": 9.658}, "sites": [["Mg", "2g", 0, 0, 0.1722], ["Au", "1c", 0.5, 0.5, 0], ["Au", "2h", 0.5, 0.5, 0.3436], ["Zn", "1b", 0, 0, 0.5]], "relaxed_in": "r²SCAN", "starting_structure": "a calculated one from the Alexandria database"}, "ground_state": {"method": "r²SCAN", "program": "dft", "energy_above_hull_meV_per_atom": 3, "magnetic_order": "none"}, "notes_on_the_results": {"notes": ["The free electrons' plasma energy is 8.16 eV (8.6 across c and 7.2 along c). The plasmon is given for light polarised across c, where the crystal conducts best. That polarisation's ε₁ first rises through zero at 7.46 eV, but with an ε₂ of 2.4 that is too damped to count as a plasmon. With such a loss a zero counts only if its width is under a fifth of its energy, and this one's width is 4.81 eV. That polarisation has no plasmon up to 21 eV.", "Up to 8 eV, the mean ε₂ of the transitions between bands has a local peak of 3.6 at 5.5 eV. For light polarised across c, the ε₂ of the transitions between bands is already over 1 at 0.3 eV, the lowest energy that is looked at, so no onset is given.", "At 633 nm, depending on the polarisation, it reflects 82% across c and 84% along c, a contrast of 3 points by the unrounded values.", "Between 0.5 and 5 eV, a small sphere of it in water absorbs with its most prominent peak at 4.20 eV, where its cross-section for each volume is 188 μm² per μm³ and ε is −3.4 + 2.4i for the polarisation that absorbs most. The sphere's plasmon needs ε₁ near −3.5 and a small ε₂.", "From 7.33 eV to 7.45 eV, ε₁ is negative for one polarisation and positive for another. But to count as hyperbolic it has to be larger in size than ε₂ in both, and no such range is 0.05 eV wide. Within that stretch it comes nearest at 7.41 eV, where ε is −0.05 + 2.4i across c and 0.05 + 2.4i along c."]}, "run_times": {"this_property": ["r²SCAN single point with independent-particle optics (6 atoms, 588 k-points, 147-point k-mesh for the optics, 78 bands, k·p interpolation between the k-points): 38 s on 4 vCPUs (AMD EPYC)."]}}